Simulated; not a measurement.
{"film": "amorphous InGaZnO₄ (cooled at 270 K/ps)", "defect": "an oxygen vacancy", "series": "Oxygen vacancies in amorphous InGaZnO₄ (cooled at 270 K/ps), from site to site", "method": "Plane-wave PAW DFT in our DFT code, at the one k-point (¼, ¼, ¼) and at the film's own fixed lattice. r²SCAN found the structures, with the middle of a smooth cutoff at 330 eV in the searches and then at 540 eV. HSE06, DD-PBE0 and HISS are single points at those structures, at 510 eV. DD-PBE0 has 1/ε∞ = 0.279 of exact exchange, by the film's calculated ε∞, and HISS is a double range-separated hybrid. An even number of electrons was relaxed without spin, and then tested for a lower magnetic state in r²SCAN, but in the hybrids only at saddles with a narrow gap. \"HSE06, relaxed\" is no single point, but has each structure converged again in HSE06. At each charge DFT relaxed starting structures about the site, and for a full shell that stayed there a learned potential proposed more. The lowest form at the site was taken, which needn't be the lowest in the cell. Where hops were searched, it then settled, step by step, into any lower minimum that it reaches with its electrons kept, either over less than 0.2 eV or, if that minimum is no hop away, by a way no higher than its lowest hop. Values are for the settled form unless they say otherwise. A vacancy lies at that O site of the perfect film which is left over when all O are matched to those by the least movement, so it can move while trapped electrons stay on some of the same metals. An ionised one often settles at another site, and its main level then includes that move. Annealing, which wasn't done, would let an ionised one find lower sites and the glass close up further about it, and so raise its levels. A formation energy has the Fermi level at the conduction edge, counts O from ½O₂ and H from ½H₂ at rest, and has Kumagai and Oba's correction for a charge's images. A level (q/q′) is the Fermi level at which those charges tie. Levels are counted from the same method's conduction edge in the perfect cell, with its atoms at rest, so a negative one is in the gap and a positive one in the band. That edge is at Γ, from a 2×2×2 mesh. Electrons that spread over more than a quarter of the atoms are the band's, and give no value. Atoms' shares and charges, lengths and harmonic wavenumbers are r²SCAN's. A free energy adds the ideal gas and three modes for each atom that comes or goes, and no other change in the film's vibrations or edges. To see whether the glass itself had relaxed, each full shell's form was undone, with any missing O put back in the best of up to 25 holes. A form one hop away wasn't, and may include such a gain. It's the end of one of the lowest few hops, and others may end lower. In, Ga and Zn count as bonded to O within 2.65, 2.35 and 2.5 Å, and to H within 2.45, 2.2 and 2.25. A bond to O is broken or made if it passes that by 0.15 Å on both sides. Coordinates are in Å from the O, the vacant site, the H or the middle of two H.", "film's_making": "The film is modelled by 8 cubic, periodic and stoichiometric cells of 168 atoms, with no surface and no hydrogen of their own. A learned potential cooled each from a melt, at 270 K/ps from 1,900 to 700 K, at no pressure. r²SCAN relaxed the cells to zero pressure, though a cube keeps a shear stress of about 1 GPa, and aged them: it put a vacancy (neutral, and +2) or a proton at each O, or a hydride beside each metal atom, relaxed, undid that and relaxed again, and kept any form that was over 0.04 eV lower with no O–O or metal–metal bond. A wider search can still find lower ones. A sputtered or ALD film isn't made so, and its structure may differ.", "known_errors": "At 34 sites r²SCAN's search was repeated with twice the effort and another seed. Of their 60 forms, 49 kept their energy within 0.05 eV. Seven came out lower, by up to 0.4 eV (about 30% of r²SCAN's gap), and four higher, by up to 0.75. Forms in five compositions were relaxed again in cells eight times as large, in r²SCAN at the lower cutoff and with no new search. Some bare vacancies then gave their electrons to the band, and fell by 0.4 to 1.5 eV (30% of r²SCAN's gap or more), so the small cell can hold forms that a film wouldn't. They were all three neutral ones whose filled level lay within 0.3 eV of the conduction edge, three of 13 from there to 0.7, and seven of nine at +1 within 0.6, but none of 13 deeper forms. With electrons kept at the defect, 39 levels moved by 0.05 eV (root mean square; 4% of that gap), and 81 formation energies by 0.06, but 20 others, in which more than five atoms move over 0.5 Å, by 0.18 (15%). At the same structures, 16 r²SCAN levels differed in VASP by 0.04 eV, and 40 formation energies by 0.07 (root mean squares; 3 and 5% of the gap). From each method's conduction edge, 29 levels lay on average 0.57 eV higher in r²SCAN than in the RPA with G₀W₀'s edge, and 0.40 higher in HSE06 (19 and 14% of G₀W₀'s gap). DD-PBE0's and HISS's differed from the RPA's by 2 and 5% of it (root mean squares), though their gaps are 17% wider. Where the ionised vacancy barely stays at its site, how far it settles depends on the search. ", "lab_check": "We found no measured thermodynamic level or formation energy of this defect in an amorphous film, so those and their trends with composition are unchecked. In crystalline ZnO, each method makes the vacancy deep, with no stable +1 charge, as is observed. Its filled level's depth there was 32% (1.0 eV) less than its absorption peak's energy in HSE06, which misses our bar of 0.8 eV, and 9 to 11% less in DD-PBE0 and HISS. With no bar set, 53 neutral vacancies' filled levels in amorphous InGaZnO₄ were compared with the mean optical depths of states in two sorts of transistor, which were put down to vacancies only by comparison with DFT. On average HSE06's were 17 and 31% too shallow, DD-PBE0's 36 and 13% too deep, and HISS's within 15%. HSE06's gap of amorphous InGaZnO₄ is 21% under measured ones, and DD-PBE0's and HISS's are 8 to 9% over.", "cell": {"atoms": "In24 Ga24 Zn24 O96", "side_Å": 12.9, "film's_density_g/cm³": 5.75}, "site": "cell 7, site 145 (In2GaZn), an O that was chosen at random, apart from its cell's others", "that_O_in_the_perfect_film": {"its_metals_(and_how_many_O_each_has)": "Ga at 1.88 Å (4 O), In at 2.08 Å (5 O), Zn at 2.28 Å (5 O), In at 2.36 Å (6 O)", "Bader_charge_e": -1.3, "electron's_potential_energy_over_the_mean_at_O_eV": -0.34, "atoms_within_3.5_Å_xyz": "O 0.00 0.00 0.00; Ga 0.10 -1.66 -0.87; In 1.08 0.43 1.73; Zn 0.99 1.03 -1.78; In -1.74 1.58 0.14; O 0.41 -0.73 -2.44; O -0.02 2.31 1.37; O -0.31 2.55 -1.28; O 1.39 -2.71 -0.12; O -1.54 -2.45 -1.16; O -3.16 0.23 -0.63; O -0.31 0.32 3.24; O 2.63 -1.04 1.88"}, "cell's_gap_eV": {"r²SCAN": 1.48, "HSE06": 2.6, "DD-PBE0": 3.58, "HISS": 3.5, "HSE06, relaxed": 2.66}, "calculated_static_permittivity_in_the_correction": 12.3, "charges": [{"charge": "+2", "starting_structures": "26, of which 1 went to another place or bonding", "film's_change": {"furthest_move": "Ga by 1.44 Å", "move_over_0.5_Å": "1 Ga, 1 Zn, 4 O and 2 In", "bonds_broken": "2 In–O and 1 Zn–O", "bonds_made": "3 In–O, 2 Ga–O and 2 Zn–O"}, "atoms_within_3.5_Å_xyz": "In 1.17 0.36 1.91; O 0.10 1.93 1.24; Zn 1.13 0.90 -2.01; O 0.42 -0.86 -2.40; O -0.26 2.29 -1.35; In -2.15 2.02 -0.36; O 1.37 -2.81 -0.14; O -1.38 -2.54 -1.31; O -3.12 0.20 -0.63; O -0.37 0.24 3.25; Ga 0.53 -2.72 -1.77; O 2.52 -1.15 1.85; Ga 0.44 3.32 0.12; O 3.20 -0.66 -1.09", "formation_energy_eV": {"r²SCAN": 3.34, "HSE06": 3.53, "DD-PBE0": 4.38, "HISS": 4.54, "HSE06, relaxed": 3.55}, "of_which_the_images'_correction_in_r²SCAN_eV": 0.36}, {"charge": "+1", "starting_structures": "4", "trapped_electrons": {"of_the_highest_filled_level": "In with 4 O has 32% (and gains 0.45 e), Zn with 4 O has 7% (and gains 0.07 e)", "closest_of_those_metals": "In–Zn at 3.47 Å, against 3.55 in the perfect film"}, "film's_change": {"furthest_move": "Ga by 1.42 Å", "move_over_0.5_Å": "1 Ga, 1 Zn, 2 O and 1 In", "bonds_broken": "2 In–O and 1 Zn–O", "bonds_made": "2 In–O, 2 Ga–O and 2 Zn–O"}, "trapped_electrons'_Kohn–Sham_level_eV": {"r²SCAN": -0.41, "HSE06": -0.87, "DD-PBE0": -1.72, "HISS": -1.34, "HSE06, relaxed": -0.92}, "formation_energy_eV": {"r²SCAN": 3.38, "HSE06": 3.46, "DD-PBE0": 3.92, "HISS": 4.25, "HSE06, relaxed": 3.47}, "of_which_the_images'_correction_in_r²SCAN_eV": 0.08}, {"charge": "0", "starting_structures": "29", "trapped_electrons": {"of_the_highest_filled_level": "In with 4 O has 23% (and gains 0.68 e), Zn with 4 O has 20% (and gains 0.42 e)", "closest_of_those_metals": "In–Zn at 2.60 Å, against 3.55 in the perfect film"}, "film's_change": {"furthest_move": "Ga by 1.48 Å", "move_over_0.5_Å": "2 Ga, 2 Zn, 1 O and 1 In", "bonds_broken": "2 In–O, 1 Ga–O and 2 Zn–O", "bonds_made": "2 In–O, 3 Ga–O and 3 Zn–O"}, "atoms_within_3.5_Å_xyz": "Zn 1.33 0.50 -1.13; In 1.07 0.39 1.46; O 0.48 -0.81 -2.31; O -0.19 2.24 1.29; In -1.97 1.89 -0.02; O -0.28 2.37 -1.33; O 1.43 -2.77 -0.17; O -3.06 0.19 -0.59; O -0.22 0.26 3.13; O -1.35 -2.52 -1.34; Ga 0.57 -2.70 -1.82; Ga 0.40 3.46 0.08", "trapped_electrons'_Kohn–Sham_level_eV": {"r²SCAN": -0.6, "HSE06": -1.19, "DD-PBE0": -2.05, "HISS": -1.69, "HSE06, relaxed": -1.32}, "formation_energy_eV": {"r²SCAN": 3.15, "HSE06": 2.99, "DD-PBE0": 3.06, "HISS": 3.51, "HSE06, relaxed": 2.97}}], "level_(+2/0)_from_the_conduction_edge_eV": {"r²SCAN": -0.09, "HSE06": -0.27, "DD-PBE0": -0.66, "HISS": -0.52, "HSE06, relaxed": -0.29}, "stable_charge_at_the_conduction_edge,_before_any_hop": {"r²SCAN": "0", "HSE06": "0", "DD-PBE0": "0", "HISS": "0", "HSE06, relaxed": "0"}, "those_methods_agree_on_it": true, "levels_with_every_charge_at_the_chosen_site_eV": {"(+2/+1)": {"r²SCAN": 0.04, "HSE06": -0.08, "DD-PBE0": -0.46, "HISS": -0.29, "HSE06, relaxed": -0.08}, "(+1/0)": {"r²SCAN": -0.23, "HSE06": -0.46, "DD-PBE0": -0.86, "HISS": -0.74, "HSE06, relaxed": -0.5}}, "correlation_energy_U_there,_the_second_electron's_level_less_the_first's_eV": {"r²SCAN": -0.27, "HSE06": -0.39, "DD-PBE0": -0.41, "HISS": -0.45, "HSE06, relaxed": -0.42}, "notes": ["At charge +2, the film doesn't go back once the defect is undone, but in r²SCAN stays 0.86 eV over where it began.", "At charge +1, in r²SCAN, the highest filled level lies over the conduction edge or within 0.6 eV of it, so in a larger cell the band may take its electrons.", "At charge 0, the film doesn't go back once the defect is undone, but in r²SCAN stays 0.86 eV over where it began."], "note_on_the_runs": "A run of rough relaxations has up to four, with the time of all and the steps of the longest.", "run_times": ["rough r²SCAN relaxations of a search, in our DFT code, 33 runs (167 to 168 atoms): 44 to 752 s each on 8 vCPUs (AMD EPYC, Intel Xeon).", "relaxations with a learned potential, and not DFT, 2 runs (167 atoms): 6 to 7 s each on one shared H100.", "r²SCAN relaxation and single point, in our DFT code, 5 runs (167 to 168 atoms): 193 to 358 s each on 8 vCPUs (AMD EPYC).", "single points in HSE06, DD-PBE0, HISS, with the search for lower states, in our DFT code, 4 runs (167 to 168 atoms): 37 to 134 s each on one H200.", "HSE06 relaxation and single point, in our DFT code, 3 runs (167 to 168 atoms): 21 to 22 s each on one H200.", "rough r²SCAN relaxations of a search, in our DFT code (167 atoms): 1,284 s on 4 vCPUs (Intel Xeon).", "HSE06 relaxation and single point, in our DFT code (167 atoms): 62 s on one H100.", "the molecule O₂ in each method, in our DFT code (2 atoms): 69 s on one H200.", "r²SCAN force constants by finite differences, in our DFT code (168 atoms): 214 s on 8 vCPUs (AMD EPYC).", "r²SCAN relaxation and single point, in our DFT code (168 atoms): 13 s on one H200.", "single points in r²SCAN, HSE06, DD-PBE0, HISS, with the search for lower states, in our DFT code (168 atoms): 123 s on one H200.", "single points in HSE06, with the search for lower states, in our DFT code (168 atoms): 37 s on one H200."]}